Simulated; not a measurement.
{"formula": "FrRbSeO3", "space_group": "P-3m1", "property": "refractive index and optical absorption", "method": {"name": "r²SCAN by independent particles, moved to HSE06's gap, without excitons, local fields, phonons or spin–orbit coupling", "program": "dft", "known_error": "In our tests on 54 crystals with direct gaps over 1.2 eV, it missed the refractive index measured below the gap by 3% on average, while Abbe numbers were about a quarter too high, and absorption near the edge was often only half the measured."}, "notes": ["Coordinates of k are in the reciprocal axes of the conventional cell.", "The remaining notes are on the crystal's structure and ground state.", "Nearly all the compounds of Fr from which the hull is built are copies of like elements' compounds, so a missing competing phase is likelier than usual.", "The gap in r²SCAN is typically 20 to 30% too narrow, by our tests."], "structure": {"cell": {"a": 6.483, "c": 7.696}, "sites": [["Fr", "2d", "1/3", "2/3", 0.158], ["Rb", "1a", 0, 0, 0], ["Rb", "1b", 0, 0, 0.5], ["Se", "2d", "1/3", "2/3", 0.6719], ["O", "6i", 0.1959, 0.8041, 0.7643]], "relaxed_in": "r²SCAN", "starting_structure": "a guess, made by putting other elements into another crystal's structure, with its cell estimated from like compounds, by learned potentials and a fit to DFT's volumes"}, "values": {"refractive_index_at_long_wavelengths": 1.69, "electronic_permittivity": 2.87, "refractive_index_at_589_nm": 1.72, "refractive_index_at_589_nm_by_polarisation": {"across c": 1.75, "along c": 1.66}, "birefringence_at_long_wavelengths": 0.076, "birefringence_at_589_nm": 0.082, "abbe_number": 43, "onset_of_direct_absorption_at_1_per_μm_eV": 5.7, "onset_above_band_gap_eV": 0.19, "onset_of_direct_absorption_at_10_per_μm_eV": 5.72, "direct_absorption_at_589_nm_per_μm": 0, "efficiency_of_an_ideal_solar_cell_0.5_μm_thick_by_direct_absorption_percent": 0.0}, "ground_state": {"method": "r²SCAN", "program": "dft", "energy_above_hull_meV_per_atom": 0, "magnetic_order": "none"}, "notes_on_the_results": {"notes": ["Every transition is moved up by 0.92 eV, which makes the least direct gap 5.70 eV, as in HSE06. The band gap in HSE06 is 5.51 eV, and without phonons nothing is absorbed between the two.", "The transition across r²SCAN's least direct gap, at a point near k = (0.37, 0.22, 0.48), is weak: its Kane energy 2|p|²/m is 0.17 eV, as a mean over polarisations (0.25 across c and 0.00 along c). The first transition at that point whose mean Kane energy is 1 eV or more lies 0.64 eV higher. But absorption is strong just above that gap, so the transition across the least direct gap doesn't describe the edge.", "Up to 13 eV, the mean ε₂, smoothed by 0.1 eV, has 5 peaks, of which the lowest in energy and the most prominent are 1.9 at 6.4 eV, 2.2 at 7.6 eV, 3.4 at 10.4 eV and 2.9 at 11.9 eV.", "The onsets share the error of HSE06's gap. In our tests on crystals other than halides to which it gave 4 to 6 eV, HSE06 missed 14 measured band gaps by 0.4 eV on average, nearly always too narrow, and 28 edges of absorption by as much, either way."]}, "run_times": {"this_property": ["HSE06 single point with band energies (12 atoms, 18 k-points, bands at 5 k-points): 25 s on 16 vCPUs (Intel Xeon).", "r²SCAN single point with independent-particle optics, 2 runs (12 atoms, 72 k-points): 12 s (1 k-point for the optics, 30 empty bands) and 2.5 min (53 empty bands, k·p interpolation between the k-points) on 4 vCPUs (AMD EPYC).", "Together these used 17 vCPU-minutes."]}}